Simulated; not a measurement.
{"formula": "Zn2GeSiN4", "space_group": "P2_1", "property": "self-trapping of a carrier as a small polaron", "of": {"carrier": "hole"}, "method": {"name": "r²SCAN supercell at one k-point, searched from several distortions in PBEsol, with the carrier's self-interaction avoided by taking its energy from an orbital of the distorted, neutral cell and its forces from a run with a twentieth of it, and corrected for the cell's size", "program": "VASP 6.6.1, with our DFT code for the permittivities, and pydefect 0.10.1 for the correction", "known_error": "In 34 cases in oxides and halides, of which only three were free holes, it agreed with measurement on whether a carrier traps itself."}, "notes": ["Only a few of the crystal's bonds and sites were distorted, so a trap elsewhere isn't ruled out.", "The remaining notes are on the crystal's structure and ground state.", "The gap in r²SCAN is typically 20 to 30% too narrow, by our tests."], "caution": "Some of these results are doubtful; see the notes after them.", "structure": {"cell": {"a": 5.343, "b": 5.098, "c": 6.342, "beta": 90.25}, "sites": [["Zn", "2a", 0.0787, 0, 0.3721], ["Zn", "2a", 0.4106, 0.5009, 0.8788], ["Ge", "2a", 0.4245, 0.503, 0.3704], ["Si", "2a", 0.0742, -0.0011, 0.8786], ["N", "2a", 0.0573, 0.3423, 0.9035], ["N", "2a", 0.091, 0.4007, 0.3482], ["N", "2a", 0.3864, 0.8991, 0.8603], ["N", "2a", 0.4361, 0.8653, 0.3879]], "relaxed_in": "r²SCAN", "starting_structure": "a calculated one from the Materials Project"}, "values": {"trapping_energy_eV": 0.0}, "ground_state": {"method": "r²SCAN", "program": "our DFT code", "energy_above_hull_meV_per_atom": 6, "magnetic_order": "none"}, "notes_on_the_results": {"notes": ["The supercell has 64 atoms, and its images lie 9.7 Å apart. In that cell, at one mean-value k-point, away from Γ, VASP relaxed three starting distortions with PBEsol, and then with r²SCAN the lowest that stayed localised and the likeliest that didn't. In r²SCAN, at that k-point, the undistorted cell's highest filled orbital is 72% on N, 22% on Zn and 6% on Ge, counting only what lies within spheres about the atoms.", "No self-trapped hole was found. Held on a single N (one with 2 Ge and 2 Zn neighbours), it costs 0.10 eV more than a free hole at the valence-band top, and is on the verge of spreading out. So the trapping energy is given as 0, though that cost is within this method's error. A large polaron, wider than the cell, isn't ruled out.", "A starting distortion around a single atom was calculated for N, and for no other element. A lower state may have been missed, since the starting structures covered three of the four sites of N. The valence-band top is mixed with Zn's 3d levels, which r²SCAN puts too high. That favours a free hole, so a hole that would trap itself may have been missed."]}, "run_times": {"this_property": ["Our DFT code, r²SCAN single point (16 atoms, 54 k-points): 17 s on 4 vCPUs (Intel Xeon Platinum 8259CL).", "Our DFT code, r²SCAN DFPT Γ-point phonons, permittivity and Born charges with their ground state (16 atoms, 54 k-points, further k-points of its own for the field's response): 1.7 min on 4 vCPUs (Intel Xeon 6975P-C).", "pydefect, finite-size charge corrections, 4 runs: 2 to 4 s each on 4 vCPUs (Intel Xeon), summing to 13 s."]}}